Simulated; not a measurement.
{"material": "Ba4Bi3", "space_group": "I-43d (220)", "method": "Plane-wave PAW DFT in our DFT code, on a perfect, fully ordered crystal, which may really be disordered, or stable only at another pressure or temperature. The main method, r²SCAN, relaxed it at 0 K within its space group, and searched its primitive cell for a lower electronic or magnetic state. Its Fermi surface is in r²SCAN, PBEsol, LAK (the meta-GGA of Lebeda, Aschebrock and Kümmel), HSE06 and r²SCAN with spin–orbit coupling, all from that structure and any moments, with no further search. Spin–orbit coupling is left out unless it's named. The interpolated bands were cut into sheets at a row of energies, for a thermal mean at 295 K, and Chambers's formula was summed over the electrons' semiclassical orbits on them, without magnetic breakdown. Except in any section on phonons, the scattering isn't calculated. Every state is assumed to have either the same mean free path λ or the same relaxation time, whose size then cancels from the weak-field Hall coefficient. In r²SCAN with spin–orbit coupling the sheets are the program's coarser ones, since the run with the usual ones failed. The Hall tensors for assumed scattering in r²SCAN with spin–orbit coupling, at 295 K, and any bands' parts of them, come instead from further runs, in which our own code summed the weak-field limit of Chambers's formula over the sheets' triangles, with no orbits. Those sheets were cut at the usual accuracy.", "definitions": "The Hall tensor R is that of E = (R B) × J, and is negative for electrons. Its mean is a third of its trace. The Hall density is 1/|eR|, from that mean, and counts the carriers only for a single round pocket. ρλ is the resistivity times an equal path, and its mean is that of the mean conductivity. The Hall mobility is the size of the mean R over the mean resistivity, so in an anisotropic metal it mixes directions. It's left out where the anisotropy is extreme, or puts it above the mobility for every choice of axes. The ballistic conductance is per area of the named plane. x lies along a, y in the plane of a and b, and z at right angles to both.", "tests": "Our tests, as shares of a Hall tensor's largest component (or of 0.5e-10 m³/C, if that is more), for assumed scattering: in the main method, finer meshes and sheets moved about 4,000 metals' tensors at 0 K by a median 0.3%, about one in 100 by over 10%, and the worst by 56%. Our own sum over the triangles stands in for the orbits where the usual sheets failed, where ρλ differs over tenfold between directions, or where the tensors at 0 and 295 K lie very far apart. In PBEsol, VASP with BoltzTraP2 repeated 131 cells of up to 8 atoms within a median 2.5% for equal paths and 5% for equal times, though a tenth were over about 20% off, and the worst 73%. The finer settings moved the mean transverse magnetoresistance at 100 T nm by a median 0.3% of itself and up to 20%, where it's over 0.001%. HSE06's k-mesh is twice as coarse as the others', and neither it nor the phonons' meshes were tested.", "lab_check": "Our Hall coefficients missed their lab check, which was fixed beforehand for equal paths. In 15 nonmagnetic compounds at room temperature, two of them silicides and none an aluminide, the main method's differed from the measured ones by a median 59%, with one sign wrong, and 5 of 14 elements' signs were wrong too. For equal times the compounds' differed by 57%, with no sign wrong. With the phonons' own scattering they differed by 39%, with no sign wrong, in the 14 that gave a value. Most of the measurements are of films or were read off figures, and three doubtful ones were left out. Other studies of three of our worst misses, which we looked for only afterwards, differ from those used by up to tenfold and lie nearer to ours, so these figures may overstate our errors up to twofold.", "series": ["The Ba–Bi system: Hall coefficients"], "doubts": ["Dispersion may matter to its structure, and was left out, so any weakly bound layers or chains may lie too far apart.", "Some of these results are doubtful; see the notes after them."], "with_the_phonons'_scattering": "Its phonons weren't calculated, so its stability is unchecked too.", "Hall_coefficient_at_295_K_for_assumed_scattering_1e-10_m3_C": {"r²SCAN": {"equal_mean_free_paths": 14.7, "equal_relaxation_times": 49.6}, "PBEsol": {"equal_mean_free_paths": 14.5, "equal_relaxation_times": 54.4}, "LAK": {"equal_mean_free_paths": 14.8, "equal_relaxation_times": 49.5}, "HSE06": {"equal_mean_free_paths": 16.4, "equal_relaxation_times": 48.9}, "r²SCAN with spin–orbit coupling": {"equal_mean_free_paths": 23.6, "equal_relaxation_times": 64.2}}, "its_mean_for_equal_paths": {"sign": "All 5 methods with a value have it positive, though they share that assumption.", "range_across_methods_1e-10_m3_C": 9.1, "as_percent_of_their_mean_size": 54.0}, "from_that_mean": {"r²SCAN": {"sign": "as of holes", "Hall_density_1e22_per_cm3": 0.426, "Hall_density_per_atom": 0.185, "Hall_mobility_for_each_nm_of_path_cm2_V_s": 3.27}, "PBEsol": {"sign": "as of holes", "Hall_density_1e22_per_cm3": 0.431, "Hall_density_per_atom": 0.187, "Hall_mobility_for_each_nm_of_path_cm2_V_s": 3.21}, "LAK": {"sign": "as of holes", "Hall_density_1e22_per_cm3": 0.421, "Hall_density_per_atom": 0.183, "Hall_mobility_for_each_nm_of_path_cm2_V_s": 3.33}, "HSE06": {"sign": "as of holes", "Hall_density_1e22_per_cm3": 0.38, "Hall_density_per_atom": 0.165, "Hall_mobility_for_each_nm_of_path_cm2_V_s": 3.71}, "r²SCAN with spin–orbit coupling": {"sign": "as of holes", "Hall_density_1e22_per_cm3": 0.264, "Hall_density_per_atom": 0.115, "Hall_mobility_for_each_nm_of_path_cm2_V_s": 2.99}}, "by_band_in_r²SCAN_for_equal_paths": {"about": "The bands near the Fermi level, upwards in energy, but for those with next to no part. Two that a screw axis sticks together on a face of the zone count as one.", "bands": [{"percent_of_the_conductivity": 0.1, "part_of_the_mean_Hall_coefficient_1e-10_m3_C": 0.096}, {"percent_of_the_conductivity": 7.8, "part_of_the_mean_Hall_coefficient_1e-10_m3_C": 3.76}, {"percent_of_the_conductivity": 43.6, "part_of_the_mean_Hall_coefficient_1e-10_m3_C": 7.81}, {"percent_of_the_conductivity": 48.5, "part_of_the_mean_Hall_coefficient_1e-10_m3_C": 2.98}]}, "magnetoresistance": {"about": "The rise of the resistivity in a field, in % and to no finer than 0.001, for equal paths. It depends only on the field times the path. A mean is over fields and currents along x, y and z. These values have no lab check.", "transverse_mean": {"r²SCAN": {"100 T nm": 1.4, "1000 T nm": 26.0}, "PBEsol": {"100 T nm": 1.6, "1000 T nm": 30.0}, "LAK": {"100 T nm": 1.4, "1000 T nm": 27.0}, "HSE06": {"100 T nm": 0.95, "1000 T nm": 18.0}, "r²SCAN with spin–orbit coupling": {"100 T nm": 3.3, "1000 T nm": 63.0}}, "longitudinal_mean": {"r²SCAN": {"100 T nm": 0.73, "1000 T nm": 8.0}, "PBEsol": {"100 T nm": 0.8, "1000 T nm": 9.4}, "LAK": {"100 T nm": 0.73, "1000 T nm": 7.8}, "HSE06": {"100 T nm": 0.46, "1000 T nm": 5.2}, "r²SCAN with spin–orbit coupling": {"100 T nm": 2.3, "1000 T nm": 19.0}}}, "Fermi_surface": {"r²SCAN": {"rho_lambda_1e-16_ohm_m2": 44.8, "mean_speed_1e5_m_s": 2.14, "ballistic_conductance_1e15_S_m2": {"(001)": 0.171, "(110)": 0.166, "(111)": 0.166}}, "PBEsol": {"rho_lambda_1e-16_ohm_m2": 45.2, "mean_speed_1e5_m_s": 2.07, "ballistic_conductance_1e15_S_m2": {"(001)": 0.169, "(110)": 0.164, "(111)": 0.165}}, "LAK": {"rho_lambda_1e-16_ohm_m2": 44.5, "mean_speed_1e5_m_s": 2.18, "ballistic_conductance_1e15_S_m2": {"(001)": 0.172, "(110)": 0.167, "(111)": 0.167}}, "HSE06": {"rho_lambda_1e-16_ohm_m2": 44.3, "mean_speed_1e5_m_s": 2.44, "ballistic_conductance_1e15_S_m2": {"(001)": 0.174, "(110)": 0.167, "(111)": 0.167}}, "r²SCAN with spin–orbit coupling": {"rho_lambda_1e-16_ohm_m2": 79.1, "mean_speed_1e5_m_s": 2.47, "ballistic_conductance_1e15_S_m2": {"(001)": 0.0944, "(110)": 0.0932, "(111)": 0.0959}}}, "at_0_K": {"Hall_coefficient_1e-10_m3_C": {"r²SCAN": {"equal_mean_free_paths": 18.8, "equal_relaxation_times": 43.4}, "PBEsol": {"equal_mean_free_paths": 18.6, "equal_relaxation_times": 46.7}, "LAK": {"equal_mean_free_paths": 18.7, "equal_relaxation_times": 43.5}, "HSE06": {"equal_mean_free_paths": 19.1, "equal_relaxation_times": 43.6}, "r²SCAN with spin–orbit coupling": {"equal_mean_free_paths": 20.4, "equal_relaxation_times": 71.8}}, "largest_change_of_a_component_with_finer_meshes_and_sheets_in_r²SCAN": {"equal_mean_free_paths": {"1e-10_m3_C": 0.027, "percent_of_the_largest_component": 0.1}, "equal_relaxation_times": {"1e-10_m3_C": 0.023, "percent_of_the_largest_component": 0.1}}}, "copper_calculated_likewise": {"Hall_coefficient_at_295_K_1e-10_m3_C": {"with_the_phonons'_scattering": {"r²SCAN": -0.399, "PBEsol": -0.389, "RPBE": -0.477}, "equal_mean_free_paths": {"r²SCAN": -0.357, "PBEsol": -0.358, "LAK": -0.35, "HSE06": -0.375}, "equal_relaxation_times": {"r²SCAN": -0.452, "PBEsol": -0.453, "LAK": -0.444, "HSE06": -0.472}}, "transverse_magnetoresistance_at_100_T_nm_percent": {"r²SCAN": 0.027, "PBEsol": 0.027, "LAK": 0.027, "HSE06": 0.028}}, "structure_in_r²SCAN": {"conventional_cell": {"lengths_A": [10.6799, 10.6799, 10.6799], "angles_deg": [90.0, 90.0, 90.0]}, "primitive_vectors_A": [[-5.3399, 5.3399, 5.3399], [5.3399, -5.3399, 5.3399], [5.3399, 5.3399, -5.3399]], "fractional_sites": [["Ba", 0.145, 0.145, 0.145], ["Ba", 0.5, 0.0, 0.355], ["Ba", 0.0, 0.355, 0.5], ["Ba", 0.355, 0.5, 0.0], ["Ba", 0.645, 0.645, 0.645], ["Ba", 0.5, 0.0, 0.855], ["Ba", 0.855, 0.5, 0.0], ["Ba", 0.0, 0.855, 0.5], ["Bi", 0.25, 0.625, 0.375], ["Bi", 0.75, 0.875, 0.125], ["Bi", 0.375, 0.25, 0.625], ["Bi", 0.125, 0.75, 0.875], ["Bi", 0.625, 0.375, 0.25], ["Bi", 0.875, 0.125, 0.75]]}, "notes_on_the_results": {"doubts": ["In HSE06 the program warned of a possible lower state, with a gap or unpaired spins, though true metals can get that warning too. None was searched for."]}, "run_times": ["r²SCAN relaxation of the crystal, with a search for lower electronic states, in our DFT code (14 atoms): 363 s on 32 vCPUs (Intel Xeon).", "r²SCAN Fermi sheets at 295 K, with their orbits in a magnetic field, in our DFT code (14 atoms): 167 s on 16 vCPUs (AMD EPYC).", "r²SCAN Fermi sheets at 0 K, with their orbits in a magnetic field, in our DFT code, 2 runs (14 atoms): 56 to 92 s each on 16 vCPUs (Intel Xeon).", "PBEsol Fermi sheets at 295 K, with their orbits in a magnetic field, in our DFT code (14 atoms): 92 s on 16 vCPUs (AMD EPYC).", "PBEsol Fermi sheets at 0 K, with their orbits in a magnetic field, in our DFT code (14 atoms): 16 s on 16 vCPUs (AMD EPYC).", "LAK Fermi sheets at 295 K, with their orbits in a magnetic field, in our DFT code (14 atoms): 136 s on 16 vCPUs (Intel Xeon).", "LAK Fermi sheets at 0 K, with their orbits in a magnetic field, in our DFT code (14 atoms): 114 s on 16 vCPUs (Intel Xeon).", "HSE06 Fermi sheets at 295 K, with their orbits in a magnetic field, in our DFT code (14 atoms): 132 s on 16 vCPUs (AMD EPYC).", "HSE06 Fermi sheets at 0 K, with their orbits in a magnetic field, in our DFT code (14 atoms): 80 s on 16 vCPUs (AMD EPYC).", "r²SCAN with spin–orbit coupling Fermi sheets at 295 K, with their orbits in a magnetic field, in our DFT code, in which at least one calculation stopped for want of memory: 249 s on 16 vCPUs (AMD EPYC).", "r²SCAN with spin–orbit coupling Fermi sheets at 295 K, with their orbits in a magnetic field, in our DFT code (14 atoms): 204 s on 16 vCPUs (Intel Xeon).", "r²SCAN with spin–orbit coupling Fermi sheets at 0 K, with their orbits in a magnetic field, in our DFT code (14 atoms): 102 s on 16 vCPUs (AMD EPYC).", "r²SCAN with spin–orbit coupling Fermi sheets at 295 K, for the sum over their triangles, in our DFT code, 2 runs (14 atoms): 254 to 290 s each on 16 vCPUs (AMD EPYC, Intel Xeon)."]}